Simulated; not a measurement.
{"formula": "TiAsTe", "space_group": "Immm", "property": "Seebeck coefficient against doping and temperature", "of": {"carriers": "electrons"}, "method": {"name": "Boltzmann equation at a constant relaxation time, on HSE06's bands with spin–orbit coupling, as our own script fitted them to its levels and r²SCAN's", "program": "The DFT code and BoltzTraP2 26.3.1", "known_error": "In our tests on five undoped semimetals at 300 K, it had the wrong sign in two, and missed the measured coefficients by 8 to 79 μV/K, while it gave another, Fe₂VAl, a false gap of about 1 eV. In later tests with the DFT code on ScAs and WSi₂, whose bands overlap by over 1 eV, it had the right signs, and missed their small coefficients by up to 7 μV/K. Our only test on a doped crystal whose bands overlap by over 0.1 eV in r²SCAN was Cu₃SbSe₄, which is really a semiconductor, and there it missed measured coefficients by up to 370 μV/K."}, "notes": ["BoltzTraP2 interpolated the bands from 495 k-points that symmetry leaves distinct, and misses further points near the edges by about 3 meV.", "Each mass is that of one parabolic band with as many electrons and the same conductivity or Seebeck coefficient. Those are of the electrons alone, and count the undoped crystal's own among them.", "The values without an axis are for grains of all orientations side by side.", "While one sign of carrier conducts, the coefficient depends on how the relaxation time changes with energy, and not on its length. The second set of values has scattering in proportion to the density of states, which in doped crystals missed measurements by more, nearly always falling short, and sometimes had the wrong sign. Among undoped semimetals it had the measured sign in CoSi, NbP, NbAs, TaAs and ScAs, but on r²SCAN's bands not in Fe₂VAl.", "Doping only moves the Fermi level in the static crystal's bands, which is crude at 10²¹ per cm³. Phonon drag and polarons are left out, and whether the crystal can be so doped or so heated isn't calculated."], "caution": "Some of these results are doubtful; see the notes after them.", "values": {"net_doping_per_cm3": [1e+18, 1e+19, 1e+20, 1e+21], "seebeck_coefficient_microvolt_per_K": {"300 K": [12, 12, 7, -34], "600 K": [13, 12, 3, -61], "900 K": [4, 3, -8, -77]}, "seebeck_coefficient_with_scattering_by_density_of_states_microvolt_per_K": {"300 K": [-21, -22, -30, 15], "600 K": [-34, -34, -36, 6], "900 K": [-34, -34, -33, -5]}, "seebeck_coefficient_by_axis_microvolt_per_K": {"a": {"300 K": [12, 11, 6, -20], "600 K": [10, 9, 1, -35], "900 K": [6, 5, -4, -42]}, "b": {"300 K": [2, 2, -4, -75], "600 K": [-1, -2, -13, -120], "900 K": [-30, -32, -48, -144]}, "c": {"300 K": [18, 18, 15, -26], "600 K": [25, 25, 17, -44], "900 K": [24, 23, 14, -51]}}, "conductivity_over_relaxation_time_1e18_per_ohm_m_s": {"300 K": [34, 34, 33, 65], "600 K": [37, 37, 36, 66], "900 K": [42, 41, 41, 68]}, "conductivity_over_relaxation_time_by_axis_1e18_per_ohm_m_s": {"a": {"300 K": [54, 54, 52, 100], "600 K": [58, 58, 57, 97], "900 K": [64, 64, 64, 93]}, "b": {"300 K": [18, 18, 18, 44], "600 K": [20, 20, 20, 55], "900 K": [24, 24, 25, 65]}, "c": {"300 K": [31, 31, 29, 49], "600 K": [33, 32, 31, 47], "900 K": [36, 36, 35, 47]}}, "undoped_seebeck_coefficient_microvolt_per_K": {"300 K": 12, "600 K": 13, "900 K": 4}, "undoped_seebeck_coefficient_with_scattering_by_density_of_states_microvolt_per_K": {"300 K": -21, "600 K": -34, "900 K": -34}, "undoped_seebeck_coefficient_by_axis_microvolt_per_K": {"a": {"300 K": 12, "600 K": 10, "900 K": 6}, "b": {"300 K": 2, "600 K": -1, "900 K": -30}, "c": {"300 K": 18, "600 K": 25, "900 K": 24}}, "undoped_conductivity_over_relaxation_time_1e18_per_ohm_m_s": {"300 K": 34, "600 K": 37, "900 K": 42}, "undoped_conductivity_over_relaxation_time_by_axis_1e18_per_ohm_m_s": {"a": {"300 K": 54, "600 K": 58, "900 K": 64}, "b": {"300 K": 18, "600 K": 20, "900 K": 24}, "c": {"300 K": 31, "600 K": 33, "900 K": 36}}, "undoped_carriers_of_each_sign_per_cm3": {"300 K": 1.6e+20, "600 K": 2e+20, "900 K": 2.7e+20}, "fermi_level_above_the_conduction_band_bottom_eV": {"300 K": [0.16, 0.17, 0.19, 0.47], "600 K": [0.17, 0.18, 0.2, 0.45], "900 K": [0.19, 0.19, 0.21, 0.43]}, "conductivity_mass_in_electron_masses": {"300 K": [0.23, 0.23, 0.24, 0.44], "600 K": [0.26, 0.27, 0.28, 0.43], "900 K": [0.31, 0.31, 0.32, 0.43]}, "seebeck_mass_in_electron_masses": {"300 K": [0.51, 0.5, 0.47, 1.1], "600 K": [0.52, 0.52, 0.51, 1.1], "900 K": [0.59, 0.59, 0.61, 1.0]}, "highest_power_factor_over_relaxation_time_1e10_W_per_m_K2_s": {"300 K": 7.4, "600 K": 24, "900 K": 40}, "doping_at_that_power_factor_per_cm3": {"300 K": 1e+21, "600 K": 1e+21, "900 K": 1e+21}, "seebeck_coefficient_at_that_power_factor_microvolt_per_K": {"300 K": -34, "600 K": -61, "900 K": -77}, "overlap_of_these_bands_eV": 0.26}, "structure": {"cell": {"a": 3.597, "b": 5.266, "c": 12.853}, "sites": [["Ti", "4i", 0, 0, 0.3823], ["As", "4g", 0, 0.2469, 0], ["Te", "4j", 0.5, 0, 0.2107]], "relaxed_in": "r²SCAN", "starting_structure": "a measured one from the Crystallography Open Database"}, "ground_state": {"method": "r²SCAN", "program": "dft", "energy_above_hull_meV_per_atom": 14, "magnetic_order": "none"}, "notes_on_the_results": {"notes": ["The bands are r²SCAN's, corrected by a fit to HSE06's own levels at 67 k-points. Near the edges the fit misses a point that is left out of it by about 10 meV, on average.", "The bands have an overlap of 0.26 eV, against an overlap of 0.29 eV in r²SCAN with spin–orbit coupling. A narrow gap or an overlap can change much with the method, and these results with it. HSE06 was made self-consistent on a thin k-mesh, which can widen a narrow gap by about 0.05 eV.", "Within 0.3 eV of their bottom, the conduction bands have minima at the zone-boundary point k = (0, 0.5, 0.5) (2 valleys). Here k is in the reciprocal axes of the conventional cell. Valleys with a barrier of under 15 meV between them count as one.", "If the real crystal has a gap, even HSE06 may leave it too narrow or closed, since the structure was relaxed without one, which can move the bonds that set it.", "The undoped crystal's own electrons and holes change the coefficient by 10 μV/K or more up to 10²⁰ per cm³ at 300 K, up to 10²⁰ at 600 K and up to 10²⁰ at 900 K, and the second set's often at heavier doping and lower temperature too. Those values, of which some even have their sign reversed, hang on the overlap, and on giving electrons and holes the same relaxation time.", "The undoped values hang on the overlap, and the coefficient above all on the assumption that electrons and holes have the same relaxation time. At 300, 600 and 900 K the two sets disagree even in its sign, so the bands alone don't settle it.", "The highest power factor is sought among the dopings of 10¹⁷ to 10²¹ per cm³ that give the coefficient the carriers' own sign, and leave the Fermi level within 0.5 eV of the overlap. At 300, 600 and 900 K it is still rising at one of those limits. At 300, 600 and 900 K its coefficient is under 100 μV/K in size, so the carriers' own conduction of heat would leave a poor thermoelectric."]}, "run_times": {"this_property": ["r²SCAN+SOC single point with band energies, 7 runs (6 atoms, 480 k-points): from 15 s (bands at 12 k-points) to 29 s (bands at 132 k-points) on 16 vCPUs (AMD EPYC), summing to 2.7 min.", "Gaussian-process model of a hybrid's correction to the bands, 4 runs: 2 to 3 s each on 4 vCPUs (AMD EPYC), summing to 9 s.", "HSE06+SOC single point with band energies, 3 runs (6 atoms, 40 k-points, light settings): from 66 s (bands at 17 k-points) to 75 s (bands at 21 k-points) on 16 vCPUs (AMD EPYC), summing to 3.5 min.", "BoltzTraP2, band interpolation and Boltzmann transport (6 atoms, 8 bands, 495 irreducible k-points): 10 s on 4 vCPUs (AMD EPYC).", "BoltzTraP2, band interpolation and search for valleys (6 atoms, 8 bands, 495 irreducible k-points): 7 s on 4 vCPUs (AMD EPYC).", "Together these used 1.7 vCPU-hours."]}}